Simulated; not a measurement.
{"formula": "La2PdInO6", "space_group": "P2_1/c", "property": "refractive index and optical absorption", "method": {"name": "r²SCAN by independent particles, moved to HSE06's gap, without excitons, local fields, phonons or spin–orbit coupling", "program": "dft", "known_error": "We have no test on magnets, and in our tests on 54 other crystals with direct gaps over 1.2 eV, it missed the refractive index measured below the gap by 3% on average."}, "notes": ["Spin–orbit coupling, which is left out, may change the gap and this spectrum.", "The onsets share the error of HSE06's gap. In our one test on a magnet of a 4d or 5d metal HSE06's gap was about 2 eV wider than the measured one, and in 44 magnetic insulators of 3d metals it missed by 0.7 eV on average.", "The remaining notes are on the crystal's structure and ground state.", "r²SCAN can choose the wrong magnetic order, or give one to a crystal that really has none."], "caution": "Some of these results are doubtful; see the notes after them.", "structure": {"cell": {"a": 5.65, "b": 6.06, "c": 9.756, "beta": 125.12}, "sites": [["La", "4e", 0.2324, 0.0683, 0.7511], ["Pd", "2a", 0, 0, 0], ["In", "2d", 0.5, 0, 0.5], ["O", "4e", 0.1397, 0.1851, 0.4418], ["O", "4e", 0.2497, 0.6895, 0.4495], ["O", "4e", 0.35, 0.0374, 0.2411]], "relaxed_in": "r²SCAN", "starting_structure": "a calculated one from the Alexandria database"}, "values": {"refractive_index_at_long_wavelengths": 2.38, "electronic_permittivity": 5.66, "refractive_index_at_589_nm": 2.86, "refractive_index_at_589_nm_by_polarisation": {"at 27° from a": 2.68, "at 61° from c": 2.77, "at 9° from b": 3.1}, "birefringence_at_long_wavelengths": 0.1, "birefringence_at_589_nm": 0.426, "abbe_number": null, "onset_of_direct_absorption_at_1_per_μm_eV": 1.99, "onset_above_band_gap_eV": 0.19, "onset_of_direct_absorption_at_10_per_μm_eV": 2.21, "direct_absorption_at_589_nm_per_μm": 3.3, "efficiency_of_an_ideal_solar_cell_0.5_μm_thick_by_direct_absorption_percent": 20.6}, "ground_state": {"method": "r²SCAN", "program": "dft", "energy_above_hull_meV_per_atom": 61, "magnetic_order": "antiferromagnetic"}, "notes_on_the_results": {"notes": ["Every transition is moved up by 1.12 eV, which makes the least direct gap 1.80 eV, as in HSE06. That is also its band gap.", "The transition across r²SCAN's least direct gap is forbidden or nearly so: its Kane energy 2|p|²/m is under 0.01 eV. No transition at that point up to 3.0 eV higher has a mean Kane energy of 1 eV.", "Some polarisation reaches 1 per μm at 1.96 eV, and at 2.13 eV all of them do, a spread of 0.17 eV. The first polarisation lies at 49° from c and the last at 24° from a, 89° apart.", "Up to 9 eV, the mean ε₂, smoothed by 0.1 eV, has 5 peaks, of which the lowest in energy and the most prominent are 3.3 at 2.3 eV, 5.3 at 4.4 eV, 3.7 at 6.6 eV and 3.9 at 7.7 eV.", "Light of 589 nm lies above the direct gap, so the index there is the real part of a complex one, which we haven't tested and which can change fast with the wavelength. The mean index doesn't rise from 656 nm to 486, where it is 2.66 and 2.21, so it has no Abbe number.", "Sunlight (AM1.5G) offers 19.6 mA/cm² above the band gap of 1.80 eV, of which a film 500 nm thick on a mirror, with no reflection at its front, absorbs 15.0. With only the radiative loss of a perfect absorber with that gap, a film's efficiency would be 20.6%. That is as uncertain as the absorption near the edge.", "The shift exceeds the gap that it corrects, so the strength of the absorption near the edge is uncertain. Where that absorption is strong, the index is uncertain too, even at long wavelengths. In a magnet one shift for all transitions is crude, and those within an ion's own shell, which colour many such crystals, are missing. r²SCAN misplaces the f levels of La, so the transitions from or to them are unreliable.", "The remaining notes are on the crystal's structure and ground state.", "Without a U, the gap in r²SCAN of a compound with moments on an open d shell can be several times too narrow."]}, "run_times": {"this_property": ["HSE06 single point with band energies (40 atoms, 16 k-points, bands at 6 k-points, spin-polarised): 80 s on 32 vCPUs (AMD EPYC).", "r²SCAN single point with independent-particle optics (40 atoms, 84 k-points, 412 bands, k·p interpolation between the k-points, spin-polarised): 4.8 min on 16 vCPUs (AMD EPYC).", "r²SCAN single point with independent-particle optics (40 atoms, 84 k-points, 1 k-point for the optics, 167 empty bands, spin-polarised): 92 s on 16 vCPUs (AMD EPYC).", "Together these used 2.4 vCPU-hours."]}}